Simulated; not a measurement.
{"formula": "Y4AuSe3", "space_group": "Cmmm", "property": "Mössbauer parameters", "of": {"nucleus": "197Au"}, "method": {"name": "r²SCAN", "program": "dft", "known_error": "Those of linear gold(I) were 11 to 38% too small, and those of square-planar gold(III) up to 1.9 mm/s off, most of all where the measured one is near zero."}, "notes": ["Spin–orbit coupling is left out, which can move the gradients at and beside Au. In our tests it moved some heavy elements' by next to nothing, and Bi's in Bi₂Se₃ by over half.", "The line was fitted to shifts from −1.47 to +2.45 mm/s, so one outside that range may be further off."], "values": {"sites": {"Au": {"isomer_shift_mm_per_s": null, "quadrupole_splitting_mm_per_s": 3.09, "Vzz_1e21_V_per_m2": 28.3, "asymmetry": 0.42, "Vzz_axis": "along c"}}}, "structure": {"cell": {"a": 8.409, "b": 11.694, "c": 4.016}, "sites": [["Y", "4g", 0.2578, 0, 0], ["Y", "4j", 0, 0.2533, 0.5], ["Au", "2c", 0.5, 0, 0.5], ["Se", "2d", 0, 0, 0.5], ["Se", "4e", 0.25, 0.25, 0]], "relaxed_in": "r²SCAN", "starting_structure": "a calculated one from the Alexandria database"}, "ground_state": {"method": "r²SCAN", "program": "dft", "energy_above_hull_meV_per_atom": 25, "magnetic_order": "none"}, "notes_on_the_results": {"notes": ["The parameters are for atoms at rest. Velocities are for the γ ray of 77.3 keV. The splitting has the sign of eQVzz, for the ground level's tabulated quadrupole moment Q of +547 mb (Stone, IAEA, INDC(NDS)-0833, 2021).", "At Au the isomer shift comes out as +8.27 mm/s.", "By Löwdin's projections in the DFT code, Au's d orbitals hold 9.52 electrons, and dxy + dx²−y² − (dxz + dyz)/2 − dz² is −0.01, with z along the axis of Vzz. These counts move charge from anions to cations, so they compare only between sites with like neighbours, and to about 0.03 electron. A positive imbalance makes Vzz more positive, but uneven p orbitals, which aren't counted, often outweigh it.", "The isomer shift is against a source in Pt, from the density at the nucleus by a straight line that is fitted to the measured shifts of 12 sites. It misses those by nearly a fifth of their range, so the shift isn't given as a value."]}, "run_times": {"this_property": ["r²SCAN single point with electric field gradients (8 atoms, 2,000 k-points): 3.0 min on 4 vCPUs (Intel Xeon).", "r²SCAN single point with electric field gradients on a coarser k-mesh as a check (8 atoms, 960 k-points): 1.8 min on 4 vCPUs (Intel Xeon).", "r²SCAN single point (8 atoms, 432 k-points): 30 s on 4 vCPUs (AMD EPYC).", "Together these used 21 vCPU-minutes."]}}